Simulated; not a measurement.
{"formula": "Y2CuS4", "space_group": "P2_1/m", "property": "band gap", "method": {"name": "HSE06, without phonons or spin–orbit coupling", "program": "dft", "known_error": "In our tests HSE06 closed several narrow gaps, of up to 0.3 eV, and an optical one of 0.75 eV. A zero can also be false where the real crystal has a lower symmetry."}, "notes": ["The calculation keeps the crystal's symmetry, so it could miss a gap that needs orbitals or charges to order, or atoms to pair."], "structure": {"cell": {"a": 6.629, "b": 5.605, "c": 7.728, "beta": 106.95}, "sites": [["Y", "2e", 0.2325, 0.25, 0.4347], ["Y", "2e", 0.2382, 0.25, 0.9328], ["Cu", "2e", 0.7509, 0.25, 0.8133], ["S", "2e", 0.9329, 0.25, 0.6084], ["S", "2e", 0.9333, 0.25, 0.1086], ["S", "4f", 0.4852, 0.5123, 0.7444]], "relaxed_in": "r²SCAN", "starting_structure": "a calculated one from the Alexandria database"}, "values": {"band_gap_eV": 0.0}, "ground_state": {"method": "r²SCAN", "program": "dft", "energy_above_hull_meV_per_atom": 92, "band_gap_eV": 0.0, "magnetic_order": "none"}, "notes_on_the_results": {"notes": ["The remaining notes are on the crystal's structure and ground state.", "Another structure of this formula, one built by analogy with a form of La₂CuS₄, in space group P2_1/c, lies 32 meV per atom below the crystal."]}, "run_times": {"this_property": ["HSE06 single point with band energies (14 atoms, 64 k-points, bands at 5 k-points): 21 s on 16 vCPUs (AMD EPYC).", "HSE06 single point (14 atoms, 64 k-points): 24 s on 16 vCPUs (AMD EPYC).", "Together these used 12 vCPU-minutes."]}}